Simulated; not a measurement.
{"formula": "BaCaAg2", "space_group": "P4/mmm", "property": "Bader charges", "method": {"name": "r²SCAN, with Bader's analysis of the density", "program": "our DFT code", "known_error": "In our tests on over 100 crystals, our DFT code's and VASP's mean charges of an element differed by 0.01 e in the median, and by about 0.3 e at most, in perchlorates, where our DFT code's match a calculation with all the electrons."}, "notes": ["A Bader charge is not an oxidation state: in a salt it's usually smaller, and in an alloy it also counts how the atoms share the space.", "Our own script averages the atoms' charges, and gives any maximum of the density on a bond between two like atoms of a non-metal or metalloid to those atoms.", "Electrons between the atoms, as in an electride, count as an atom's unless the density has a maximum there."], "values": {"mean_charges_e": {"Ba": 1.09, "Ca": 1.35, "Ag": -1.22}, "mean_basin_volumes_Å3": {"Ba": 30.4, "Ca": 15.2, "Ag": 35.8}}, "structure": {"cell": {"a": 3.921, "c": 7.622}, "sites": [["Ba", "1a", 0, 0, 0], ["Ca", "1b", 0, 0, 0.5], ["Ag", "2h", 0.5, 0.5, 0.2999]], "relaxed_in": "r²SCAN", "starting_structure": "a calculated one from the Alexandria database"}, "ground_state": {"method": "r²SCAN", "program": "our DFT code", "energy_above_hull_meV_per_atom": 34, "magnetic_order": "none"}, "run_times": {"this_property": ["Our DFT code, r²SCAN single point with Bader charges (4 atoms, 1,728 k-points): 21 s on 4 vCPUs (AMD EPYC)."]}}